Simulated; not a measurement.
{"formula": "LiBr", "space_group": "Fm-3m", "property": "lattice thermal conductivity", "of": {"temperature_K": 300}, "method": {"name": "the phonons' Boltzmann equation with three-phonon, four-phonon and isotope scattering, and wave-like tunnelling between branches, on forces from r²SCAN", "program": "The DFT code, phono3py 4.13 and FourPhonon 1.3, with our own scripts for the force constants", "known_error": "In our tests near 300 K, some in PBEsol, crystals that were too anharmonic for this method or had imaginary modes came out at 0.3 to 4 times the measured value."}, "notes": ["Wavevectors q are in the reciprocal axes of the conventional cell.", "The remaining notes are on the crystal's structure and ground state.", "A real form can lie above another if it is made at high pressure or temperature. DFT can also misrank two forms, as r²SCAN puts rutile above anatase, and hcp Co above bcc.", "The gap of a halide in r²SCAN is typically 25 to 35% too narrow, by our tests."], "caution": "Some of these results are doubtful; see the notes after them.", "values": {"conductivity_W_per_m_K": null}, "structure": {"cell": {"a": 5.48}, "sites": [["Li", "4a", 0, 0, 0], ["Br", "4b", 0.5, 0.5, 0.5]], "relaxed_in": "r²SCAN", "starting_structure": "a measured one from the Crystallography Open Database"}, "ground_state": {"method": "r²SCAN", "program": "dft", "energy_above_hull_meV_per_atom": 7, "magnetic_order": "none"}, "notes_on_the_results": {"notes": ["The conductivity isn't settled, since at 300 K the calculated widths of its phonons are on average 33.5% of their frequencies, counting none as over 100%, and we trust this perturbation theory only up to 8%. Without four-phonon scattering, whose calculated rates are unsure once they are so high, the mean width would be 9.7%. The fitted force constants give no imaginary phonon.", "The solution itself came to 1.90 W/(m K), as a mean over directions. That and the figures below may be far off, and count as no values. In our tests, crystals that were too anharmonic mostly came out at 0.4 to 0.9 times their measured conductivities, but CuI at 4 times. The force constants were fitted to the forces in 72 randomly displaced supercells, with Born charges found by perturbation theory with r²SCAN.", "The heat capacity is 1.91 MJ/(m³ K). In displacements as large as classical thermal motion's, the cubic forces are 25% of the harmonic ones. The strongest bonds set that figure, which says little of a loosely held atom. Over all the modes, most of which carry little heat, the phonons' widths are on average 33.5% of their frequencies, and would be 9.7% without four-phonon scattering. Four-phonon collisions make 24% of the scattering of those that carry the heat.", "Half of the heat is carried by phonons below 50 cm⁻¹, and nine tenths below 108, in a spectrum that reaches 356 and whose widest gap runs from 127 to 158. Half is carried by free paths of over 11 nm, in modes that hold 1.6% of the heat capacity. Half is carried by phonons that are faster than 2.2 km/s, and half by those that live longer than 5.5 ps. These medians follow whichever modes still carry the heat, so more scattering can raise them.", "By frequency, in steps of 50 cm⁻¹ from zero, the shares of the heat are 50, 38, 4, 0, 1 and 2%, with 4% above 300. By branch, counted from the lowest at each wavevector, they are 19, 47, 26, 0, 0 and 8%.", "These are the 8 modes with the largest shares of the heat on this mesh of 9,261 wavevectors, each with its number of equivalent wavevectors, its frequency, speed and lifetime, and their joint share: branch 3 at q = (1/21, 1/21, 1/21), ×8, 20 cm⁻¹, 4.0 km/s, 50 ps, 7.3%; branch 1 at q = (2/21, 0, 0), ×6, 14 cm⁻¹, 2.4 km/s, 93 ps, 3.4%; branch 2 at q = (2/21, 0, 0), ×6, 14 cm⁻¹, 2.4 km/s, 93 ps, 3.4%; branch 2 at q = (2/21, 2/21, 0), ×12, 20 cm⁻¹, 2.4 km/s, 50 ps, 3.1%; branch 2 at q = (1/7, 1/21, 1/21), ×24, 22 cm⁻¹, 2.2 km/s, 27 ps, 2.7%; branch 3 at q = (2/21, 2/21, 0), ×12, 32 cm⁻¹, 3.7 km/s, 13 ps, 1.9%; branch 2 at q = (4/21, 2/21, 0), ×24, 31 cm⁻¹, 2.3 km/s, 19 ps, 1.8%; branch 3 at q = (1/7, 1/21, 1/21), ×24, 36 cm⁻¹, 3.7 km/s, 6.7 ps, 1.8%. The modes nearest Γ also stand for the longer waves that the mesh misses, so their shares, and those of the lowest frequencies, depend on the mesh. The four-phonon rates are sampled at random, so the lifetime and share of a mode that is scattered mostly that way can be far off.", "It would be 32% higher without four-phonon scattering, the same with one isotope of each element, and 1% lower by relaxation times, which treat every collision as resisting the flow. Tunnelling between modes gives 10% of it, or 0.18 W/(m K), which is left out of the shares of the heat above. Our own correction for the longest sound waves, which phono3py's mesh samples poorly, gives 8% of the conductivity. In grains of 100 nm, whose walls scatter every phonon, it is 1.52 W/(m K), or 80% as much. That includes 0.18 W/(m K) of tunnelling, which was calculated again with the walls' scattering added to the modes' widths. Of the heat in those grains, tunnelling aside, half is carried below 62 cm⁻¹ and nine tenths below 204, and the lowest three branches carry 90%. Tunnelling isn't calculated again for the mean values without four-phonon scattering and with one isotope of each element, but is held at 0.18 W/(m K).", "By the fitted force constants, the lowest optical mode at Γ is 159 cm⁻¹, with 92% of its kinetic energy on Li; and the lowest mode of the waves that double the cell, at L, is 68 cm⁻¹, moving the atoms mostly across the wavevector, with 100% of its kinetic energy on Br. A mode can be low because its atoms are heavy, so these shares needn't show which atom is held most loosely.", "At 300 K its phonons are strongly damped. Heat then also shifts their frequencies, which is left out, and can change the value by a third or more.", "A separate calculation of its harmonic spectrum, by frozen waves, found no imaginary mode at its own wavevectors.", "The remaining notes are on the crystal's structure and ground state.", "The crystal lies 7 meV per atom above another structure of this formula, one from the Materials Project in space group P6_3mc.", "The competing phase LiBr in space group P6_3mc has its ions in tetrahedra, and isn't the usual form, which is rock salt."]}, "run_times": {"this_property": ["Drawing of randomly displaced supercells: 1 s on 4 vCPUs (AMD EPYC).", "r²SCAN single point, 74 runs: from 5 s (24 atoms, 2×2×2 k-mesh) to 11 s (32 atoms, 12 k-points) on 4 vCPUs (AMD EPYC), summing to 9.2 min.", "r²SCAN single point, 2 runs (30 atoms, 18 k-points): 7 s each on 16 vCPUs (AMD EPYC).", "r²SCAN DFPT permittivity and Born charges with their ground state (2 atoms, 6×6×6 k-mesh, further k-points of its own for the field's response): 8 s on 4 vCPUs (AMD EPYC).", "phono3py and FourPhonon, phonon Boltzmann transport with three-phonon scattering and randomly sampled four-phonon processes, after a fit of force constants to given forces (2 atoms, 9,261 three-phonon q-points): 1.9 min on 16 vCPUs (Intel Xeon).", "Together these used 71 vCPU-minutes."]}}